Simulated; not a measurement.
{"step": "CH3CH(CH3)NC(CH2)NC(CH2)CH3* → CH3C(CH2)NC(CH2)NC(CH3)CH3* + H*", "face": "η₂-CuAl(001)", "about": "Part of a network of reactions for the thermal atomic layer deposition of CuAl on itself. The slab was cut from the crystal at rev-vdW-DF2's lattice (a = 12.064, b = 4.085, c = 6.914 Å), and is 11.3 Å thick, with its lowest 70% of atoms held and Al and Cu outermost. That cell is monoclinic, with β = 124.9°. In rev-vdW-DF2 it had the lowest surface energy of 43 endings of 6 low-index faces that aren't polar, each in its smallest cell, at chemical potentials midway between those of the film's equilibria with its two neighbouring solids. In rev-vdW-DF2's tests of this slab with Cl, CO and an adatom, a finer k-mesh than the energies' moved an energy of adsorption by up to 0.02 eV (1.6%), a wider cell (where the site was the same) by 0.01 eV (1.1%), and more held layers by 0.05 eV (3.6%), where the percentages are of those energies' mean size. The film is taken to be this form of the crystal, though it may grow in another, or be amorphous.", "method": "Plane-wave PAW DFT in our DFT code. rev-vdW-DF2 made the structures and vibrations, from starts that learned potentials proposed, and r²SCAN+rVV10, optB88-vdW and RPBE are single points on those structures. optB88-vdW is close kin to rev-vdW-DF2, so their agreement shows little, and RPBE has no dispersion, so it binds large fragments too weakly. A star marks what is adsorbed. Each fragment is alone in its cell on a clean face, where a film that grows is crowded and rough. Energies are electronic, with no zero-point energy unless they say so. The slab is Al72Cu66, with its lowest 96 atoms held, in a cell of 1.48 nm² by 30 Å, with a dipole correction. Its k-mesh is 2×2 shifted for structures and 3×3 shifted for energies, which are extrapolated from a Gaussian smearing of 0.2 eV. Each energy had a search for lower electronic states. rev-vdW-DF2's also tested for a magnet, and the other methods have spin only where it found one. Wavenumbers are with the slab held still, so by the reduced mass the stretch of a bond to one of its atoms is too low, by up to about half where that atom is much the lighter. Reactants and products are each at their lowest found, and apart, from runs that aren't among those timed here. Atoms count as bonded within 1.22 times the sum of their covalent radii plus 0.1 Å, and hollows of different stacking aren't told apart.", "search": "The learned potential PET-MAD began 18 scans and 40 guesses with the bonds half made, and refined the lowest, which it also tried at 24 other places. Another learned potential climbed from 32 copies of the lowest tops. DFT tried 3 of the lowest paths, and a lower one may exist. Moves between sites and conformers are taken to be faster than the step. One calculator jumped between all these structures, which is the likely cause of any warning on its trajectory's energy.", "known_errors": ["Against 15 barriers of small molecules on Ru, Rh, Ir and NiAl, derived from measurements (three are those of functionals that match molecular beams, one of them RPBE), the mean absolute error was 0.41 eV (46% of the mean size) in rev-vdW-DF2, 0.50 (55%) in r²SCAN+rVV10, 0.35 (39%) in optB88-vdW and 0.16 (18%) in RPBE. On average rev-vdW-DF2 put the 7 from the gas 0.56 eV (77%) too low, the 5 splittings on the surface 0.29 eV (31%) too low and the 3 recombinations 0.28 eV (22%) too high. In rev-vdW-DF2, 29 differences between them of over 0.2 eV (0.87 on average) were 58% off, and 86% had the right sign. So rev-vdW-DF2 missed our pass mark (0.2 eV and 25%, with differences under 50% off and 85% right in sign). RPBE met it. Trends between faces are barely tested. No measured case had a halogen, a precursor or a large ligand, or was on Mo or a silicide.", "A random 162 steps were searched again on PET-MAD alone, about three times as hard and from another seed. In rev-vdW-DF2 its top was over 0.1 eV lower (about 14% of a typical barrier) in 24, and that much higher in 11. Only 10 of the lower ones were converged saddles that lead to the products, and those were at most 0.5 eV lower.", "As a test of the program alone, VASP made r²SCAN+rVV10 single points on the same structures for 1099 steps of smaller fragments without spin. Its barriers differed from our DFT code's by a mean 0.004 eV (0.6% of their mean size), and by at most 0.03."], "outcome": "The top is a saddle that was converged on DFT's forces, with a negative curvature along its mode. DFT relaxations from its two sides gave the structures before and after it. Those could stop at 0.05 eV/Å, so either may be a shelf and no true minimum.", "top_above_the_reactants_eV": {"rev-vdW-DF2": 1.28, "r²SCAN+rVV10": 1.35, "optB88-vdW": 1.3, "RPBE": 1.4, "range": "0.12 eV, 9% of their mean size (0.07 eV without RPBE)"}, "reaction_energy_eV": {"rev-vdW-DF2": 0.53, "r²SCAN+rVV10": 0.66, "optB88-vdW": 0.51, "RPBE": 0.74, "range": "0.23 eV, 38% of their mean size (0.15 eV without RPBE)", "signs": "agree"}, "rates": {"about": "By transition-state theory, at kT/h over the highest in free energy of the top and the two sides, with no tunnelling, diffusion or count of equivalent paths. Where two fragments meet, a constant is per site, and is to be multiplied by both coverages. The adsorbate's atoms vibrate harmonically on a rigid slab, with imaginary modes and those under 50 cm⁻¹ raised to that, which understates the entropy of what is loosely bound.", "°C": [200, 300, 400], "forward": {"rev-vdW-DF2_zero_point_change_to_the_top_eV": -0.17, "rev-vdW-DF2_prefactor_over_the_top_at_300_°C_per_s": "5.9e+12", "log10_rate_constant_per_s": {"rev-vdW-DF2": [0.9, 3.1, 4.6], "r²SCAN+rVV10": [0.2, 2.5, 4.1], "optB88-vdW": [0.7, 2.9, 4.4], "RPBE": [-0.3, 2.0, 3.7], "range": [1.2, 1.1, 0.9], "range_without_RPBE": [0.7, 0.6, 0.5]}}, "backward": {"rev-vdW-DF2_zero_point_change_to_the_top_eV": -0.03, "rev-vdW-DF2_prefactor_over_the_top_at_300_°C_per_s": "4.1e+13", "log10_rate_constant_per_s": {"rev-vdW-DF2": [5.9, 7.3, 8.3], "r²SCAN+rVV10": [6.6, 7.9, 8.8], "optB88-vdW": [5.5, 7.0, 8.0], "RPBE": [6.9, 8.1, 9.0], "range": [1.4, 1.1, 1.0], "range_without_RPBE": [1.1, 0.9, 0.8]}}}, "in_rev-vdW-DF2": {"apart": {"CH3CH(CH3)NC(CH2)NC(CH2)CH3*": "C to 1 Al; N to 1 Al (×2)", "CH3C(CH2)NC(CH2)NC(CH3)CH3*": "C to 1 Al (×2); N to 1 Al (×2); C to 1 Cu", "H*": "H to 1 Al"}, "along_the_path": {"before": {"eV_against_the_top_on_the_structures_mesh": -1.13, "parting_C15–H16_Å": 1.11, "bonded": "C to 1 Al; N to 1 Al (×2); C to 1 Cu"}, "top": {"eV_against_the_top_on_the_structures_mesh": 0.0, "parting_C15–H16_Å": 1.88, "bonded": "C to 1 Al; N to 1 Al (×2); H to 1 Al"}, "after": {"eV_against_the_top_on_the_structures_mesh": -0.23, "parting_C15–H16_Å": 2.85, "bonded": "C to 1 Al; N to 1 Al (×2); H to 1 Al"}}, "at_the_top": {"bonds_to_the_slab_Å": {"C1–Al(s)": [2.12], "N9–Al(s)": [1.98], "N14–Al(s)": [2.11], "H16–Al(s)": [1.71]}, "own_bonds_Å": {"C1–C4": 1.42, "C4–C5": 1.5, "C4–N9": 1.33, "N9–C10": 1.42, "C10–C11": 1.36, "C10–N14": 1.41, "N14–C15": 1.35, "C15–C17": 1.49, "C15–C21": 1.52}, "bader_charge_e": -1.82, "bader_charges_e": {"C1": -0.49, "C4": 0.53, "C5": 0.01, "N9": -1.4, "C10": 0.65, "C11": -0.08, "N14": -1.3, "C15": 0.51, "C17": 0.01, "C21": 0.02}, "work_function_eV": {"clean": 4.1, "with_it": 3.25}, "largest_move_of_a_slab_atom_Å": 0.56, "wavenumbers_cm-1": "423i 82 92 96 106 124 150 161 162 177 188 196 237 302 312 334 364 385 449 469 524 567 603 648 662 681 710 746 805 838 851 865 910 921 949 957 993 1007 1008 1037 1094 1219 1240 1277 1291 1329 1340 1348 1364 1370 1398 1402 1409 1418 1433 1437 1463 1477 1537 2870 2924 2935 2940 2947 2999 3002 3004 3044 3049 3062 3088 3190", "structure_Å": "C1 0.00 0.00 2.06; H2 1.03 -0.17 1.72; H3 -0.37 -0.79 2.72; C4 -0.24 1.32 2.52; C5 -1.24 1.52 3.63; H6 -1.33 0.62 4.23; H7 -0.97 2.37 4.27; H8 -2.23 1.74 3.19; N9 0.34 2.37 1.93; C10 0.07 3.69 2.36; C11 1.13 4.48 2.67; H12 2.11 4.02 2.77; H13 1.04 5.54 2.89; N14 -1.26 4.11 2.19; C15 -1.66 5.19 2.91; H16 -0.86 6.45 1.78; C17 -3.07 5.64 2.82; H18 -3.68 5.03 3.51; H19 -3.17 6.69 3.12; H20 -3.50 5.52 1.81; C21 -1.04 5.58 4.24; H22 -0.53 6.56 4.18; H23 -0.32 4.85 4.61; H24 -1.85 5.69 4.97; Al(s) -0.89 -0.24 0.15; Al(s) 1.24 2.53 0.18; Al(s) -2.07 3.64 0.31; Al(s) -0.12 6.55 0.24"}}, "notes": ["Whatever has over nine atoms other than H is in a wider cell than the rest. Each energy is taken against its own cell's clean slab."], "run_times": ["a search for a fragment's poses with the learned potential PET-MAD (162 atoms): 3,716 s on 16 vCPUs (Intel Xeon).", "a search for a step's saddles with the learned potential PET-MAD (162 atoms): 2,094 s on 16 vCPUs (Intel Xeon).", "rev-vdW-DF2 search for a saddle and its ends in our DFT code, with the learned potential PET-MAD choosing the steps, 2 runs (162 atoms): 1,298 to 2,218 s each on 16 vCPUs (AMD EPYC, Intel Xeon).", "rev-vdW-DF2 relaxation of a slab in our DFT code (138 atoms): 83 s on 16 vCPUs (AMD EPYC).", "rev-vdW-DF2 single point on a slab in our DFT code, with a search for lower electronic states, 3 runs (138 to 162 atoms): 58 to 1,002 s each on 16 vCPUs (AMD EPYC, Intel Xeon).", "r²SCAN+rVV10 single point on a slab in our DFT code, with a search for lower electronic states, 2 runs (138 to 162 atoms): 311 to 559 s each on 16 vCPUs (AMD EPYC, Intel Xeon).", "optB88-vdW single point on a slab in our DFT code, with a search for lower electronic states, 2 runs (138 to 162 atoms): 108 to 238 s each on 16 vCPUs (AMD EPYC, Intel Xeon).", "RPBE single point on a slab in our DFT code, with a search for lower electronic states, 2 runs (138 to 162 atoms): 112 to 166 s each on 16 vCPUs (AMD EPYC, Intel Xeon).", "searches for saddles and their ends with a learned potential, and not DFT (162 atoms): 29 s on one shared H100.", "rev-vdW-DF2 force constants of an adsorbate by finite differences in our DFT code, 4 runs (162 atoms): 1,135 to 2,745 s each on 16 vCPUs (AMD EPYC, Intel Xeon)."]}